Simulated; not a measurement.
{"formula": "CsCl", "space_group": "Pm-3m", "property": "relaxed structure and ground state", "method": {"name": "r²SCAN", "program": "ABINIT 10.8.3", "in_general": "The crystal is relaxed with density functional theory in ABINIT, a plane-wave PAW code, using r²SCAN, a meta-GGA functional, with spin. DFT starts from a learned potential's guess (PET-MAD or PET-OMat) where that lies near the starting structure, and from the starting structure too where the guess goes far. A few collinear magnetic orders are tried wherever a moment survives, and the relaxation keeps the starting symmetry unless such an order lowers it. All this is at 0 K, for perfectly ordered crystals, without zero-point energy, spin–orbit coupling, a Hubbard U or long-range dispersion forces. ABINIT's PAW files are the JTH set, which was made with PBE."}, "values": {"volume_Å3_per_atom": 35.71, "density_g_per_cm3": 3.91, "formation_energy_eV_per_atom": -2.241, "band_gap_eV": 5.91, "least_direct_gap_eV": 5.91, "magnetic_order": "none"}, "structure": {"cell": {"a": 4.149}, "sites": [["Cs", "1a", 0, 0, 0], ["Cl", "1b", 0.5, 0.5, 0.5]], "relaxed_in": "r²SCAN", "starting_structure": "a measured one from the Crystallography Open Database", "before_relaxation": {"space_group": "Pm-3m", "cell": {"a": 4.115}, "sites": [["Cs", "1a", 0, 0, 0], ["Cl", "1b", 0.5, 0.5, 0.5]]}}, "measured": ["Measured at an unlisted temperature: a = 4.123 Å (Wyckoff, Crystal Structures, volume 1, 1963; COD 9008789). The relaxed volume is 1.9% larger.", "The calculation began from the structure of COD 9009743 (the Crystallography Open Database).", "That cell is probably in kX units, and so 0.2% too short, which makes its volume 0.6% too small."], "notes_on_the_results": {"notes": ["Relaxed CsCl: space group Pm-3m, 2 atoms in the primitive cell, 35.71 Å³ per atom, 3.91 g/cm³", "Neighbours: Cs has 8 Cl at 3.59 Å [CsCl₈ cube]. Cl has 8 Cs at 3.59 Å.", "Formation energy: −2.241 eV per atom, from bcc Cs (space group Im-3m) and Cl₂ molecules.", "Magnetism: no moments survive from a start with parallel spins.", "Band gap (r²SCAN): 5.91 eV, direct, at Γ."]}, "run_times": {"this_calculation": ["ABINIT, r²SCAN single point (2 atoms, 5×5×5 k-mesh, spin-polarised, light settings): 31 s on 16 vCPUs (Intel Xeon).", "The learned potential PET-OMat, finite-difference Hessian to precondition DFT's relaxation, 2 runs (2 atoms): 8 s each on 4 vCPUs (AMD EPYC).", "ABINIT, r²SCAN relaxation, 2 runs (2 atoms, 3 steps): 75 s (5×5×5 k-mesh) and 84 s (7×7×7 k-mesh) on 16 vCPUs (Intel Xeon).", "ABINIT, r²SCAN single point with band energies (2 atoms, 128 k-points, bands at 50 k-points): 37 s on 16 vCPUs (Intel Xeon).", "Together these used 62 vCPU-minutes."]}}